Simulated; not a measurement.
{"subject": "A step of wet etching: the Si–H bond of Si(SiH₃)₂F–H, attacked in water by water, with 3 further water molecules", "context": "The cluster is a free molecule that stands for one site of silicon, with no lattice to hold it. The etchant is met in rinses and every aqueous bath. Clusters and etchants are crossed systematically, so this needn't be a workable etch, and one step's rate isn't a film's etch rate.", "cluster_smiles": "F[Si:1]([SiH3])([SiH3])[H:2]", "etchant_smiles": "[OH2:3]", "numbered_atoms": "1 is the centre, 2 leaves it, and 3 or an atom like it attacks. Protons on N, O, S and halogens are free to move, so the names are of the starting forms.", "total_charge": 0, "method": {"search": "A learned potential (OrbMol-v2), with a correction for the solvent that we fitted to DFT, searched at random for the complexes, intermediates and saddles, with protons passing directly or by way of the other molecules. It kept only paths on which the named etchant breaks the named bond, though a water may bind the centre too, and which leave the cluster's other bonds whole. So an attack by another of the molecules, on another bond or on a capping group may be faster. Most of that search ran on a quicker network that we taught to copy the potential, which then refined the lowest. All structures are closed shells, so no path by way of radicals, or of the solid's own electrons and holes, was searched.", "structures_and_vibrations": "B3LYP-D4 in PySCF, in a C-PCM continuum of water with SMD's radii (but at least 2 Å for metals), then converged the lowest candidates, followed each saddle downhill to both its ends by relaxations in short steps, and gave the vibrations, by differences of its forces. Its basis is def2-SVP on H to F, and def2-TZVP on heavier atoms without the main groups' f functions, with diffuse functions on N, chalcogens and halogens. Every structure, vibration and energy here is from DFT or beyond. ", "energies": "Final energies are single points by PySCF, in the def2-TZVPD basis with density fitting, in SMD's continuum of water at 25 °C, with SMD18's radii for Br and I and at least 2 Å for each metal. Elements past Kr have def2's scalar-relativistic core potentials, and there is no other relativity, no spin–orbit coupling and no counterpoise correction. The second continuum is C-PCM, with 1.2 times the van der Waals radii (1.32 Å for H, and at least 2.4 Å for metals) and no surface tensions. The values in a vacuum are on the same structures. There most ions with two or more negative charges don't bind their last electrons, which only the basis holds in. CCSD(T) is a composite estimate of its basis limit in a vacuum, with ωB97M-V's solvation energy added: Hartree–Fock in quadruple zeta, MP2's correlation extrapolated from triple and quadruple zeta (both by PySCF), and Psi4's DLPNO-CCSD(T) less its local MP2 in triple zeta, with its normal cut-offs, but for a tight one on pairs and looser ones on triples. The bases are jun-cc-pV(n+d)Z for H, B to F and Al to Cl, cc-pwCVnZ for the d block, and aug-cc-pwCVnZ less its highest diffuse shell for the heavier p block, with core potentials from Cu on. The d block's outer cores and the heavier p block's d shells are correlated, and other cores are frozen. On 14 small reactions of ours, the local approximation was 0.014 eV (0.6% of their mean size) from canonical CCSD(T) on average, and at most 0.04 eV (3%), and bound every complex a little too weakly.", "charges_and_bond_orders": "Charges, Wiberg's bond orders (both in intrinsic atomic orbitals) and frontier levels are ωB97M-V's in SMD. Atoms are numbered by their lines in that point's own structure, and angles are in degrees.", "free_energies": "A free energy adds to each method's energy the zero-point and thermal terms of a rigid rotor and harmonic oscillator, with Grimme's free-rotor entropy for soft modes, at 1 mol/L. Each state is the lowest arrangement that was found for it, with no symmetry number or entropy of conformers, so values are for one bond. Changes of conformer and of hydrogen bonds, the moves of protons away from an intermediate's centre or within the reactants' and products' complexes, and a metal's uptake of water are all taken to be fast.", "barriers_and_rates": "The barrier is the largest rise in free energy along the path, from the separate reactants, their complex, or any intermediate that is reached before that rise's top. B3LYP-D4, with estimated thermal terms, judges which minima off the path are so reached. But where such a minimum seemed deep enough to raise the barrier, and its way in lay within about 30 kJ/mol of that top, ωB97M-V at 25 °C settles it for all methods. Every method's barrier is along the path that is lowest by ωB97M-V, which needn't be its own lowest. Rates are Eyring's, with no tunnelling or recrossing. The continuum is that of pure water at 25 °C at every temperature, which is a rough stand-in for a hot or concentrated bath, and its own entropy is counted in the energy. Bringing molecules together costs a gas's entropy here, so a barrier from the separate reactants probably grows too fast with temperature, by roughly 15 kJ/mol in 100 K, and these rates give no reliable activation energy."}, "known_errors": "These calculations missed their check against measurements, in every method. On 31 measured rates of molecules in water, ωB97M-V's barriers are 13 kJ/mol (17%) off on average, which is over a hundredfold in rate. It orders 49 of 53 clearly different pairs of molecules' rates rightly, but its differences are about as far off as the measured ones are large. Against 19 etch rates of Si, Ge and their compounds, each taken as one site's barrier, it's 27 kJ/mol (30%) off, and orders only 16 of 21 clear pairs rightly, so it doesn't predict selectivities. Its 22 activation energies are 30 kJ/mol (51%) too low on average. No molecule tested an oxidation, fluoride's attack on Si, or any bond of Si or Ge but Si–O, and nothing tested HfO₂, ZrO₂, a low-k film or any III–V compound but AlN. For Si–Si and Si–H bonds, ωB97M-V's barriers are 4 kJ/mol (5%) off on average against five etch rates of silicon, in baths with no oxidant. In our own tests, three new searches in place of the one, with an earlier and less thorough way of following them up, moved 102 barriers by 4 kJ/mol (6%) on average, 13 of them by over 10, and by at most 26. Converging and vibrating the structures again in a triple-zeta basis on every atom moved 21 smaller cases' barriers by 1.2 kJ/mol (1.4%) on average, and by at most 4. The forces leave out the grid's response. Adding it, on a finer grid, moved 34 structures' free energies by 0.3 kJ/mol on average (0.4% of a typical barrier), and by at most 3.", "separate_reactants": {"about": "The zero of every level is the cluster alone at 1 mol/L, and the etchant together with its waters at 13.8 mol/L, which is pure water's 55.3 shared among such clusters, each in the continuum.", "cluster": {"centre": "Si2", "centre's_charge": 0.74, "centre's_neighbours": [{"atoms": "Si2–H5", "group": "H, which leaves", "length_ang": 1.486, "bond_order": 0.92, "charge": -0.14}, {"atoms": "Si2–F1", "group": "F", "length_ang": 1.648, "bond_order": 0.59, "charge": -0.6, "hydrogen_bonds_accepted": 0, "angle_from_the_leaving_atom": 106}, {"atoms": "Si2–Si3", "group": "SiH₃", "length_ang": 2.352, "bond_order": 0.97, "charge": 0.37, "angle_from_the_leaving_atom": 111}, {"atoms": "Si2–Si4", "group": "SiH₃", "length_ang": 2.352, "bond_order": 0.97, "charge": 0.37, "angle_from_the_leaving_atom": 110}], "highest_filled_eV": -9.706, "lowest_empty_eV": 0.716}, "etchant_with_its_waters": {"molecules": "4 H₂O", "highest_filled_eV": -11.552}}, "mechanism": "associative: the centre takes a new group, and the bond breaks afterwards", "lowest_path_found": [{"point": "the reactants' complex", "molecules": "Si₃H₇F + 4 H₂O", "free_energy_at_25_C_kJ_per_mol": {"ωB97M-V": 16.0, "PBE0-D3(BJ)": 19.1, "r²SCAN-D4": 17.9, "LC-ωPBE-D3(BJ)": 17.1, "CCSD(T)": 22.3, "ωB97M-V in C-PCM": 18.6}, "energy_without_thermal_terms_by_ωB97M-V_kJ_per_mol": -29.8, "centre": "Si2", "centre's_charge": 0.72, "centre's_neighbours": [{"atoms": "Si2–H5", "group": "H, which leaves", "length_ang": 1.481, "bond_order": 0.92, "charge": -0.15}, {"atoms": "Si2–F1", "group": "F", "length_ang": 1.669, "bond_order": 0.55, "charge": -0.62, "hydrogen_bonds_accepted": 0, "angle_from_the_leaving_atom": 102}, {"atoms": "Si2–Si3", "group": "SiH₃", "length_ang": 2.351, "bond_order": 0.97, "charge": 0.37, "angle_from_the_leaving_atom": 114}, {"atoms": "Si2–Si4", "group": "SiH₃", "length_ang": 2.351, "bond_order": 0.97, "charge": 0.37, "angle_from_the_leaving_atom": 114}]}, {"point": "saddle 1", "what": "Between the two ends of its descents, Si2–O9 forms, H20 moves from O8 to O7 and H21 moves from O9 to O8.", "unstable_mode_per_cm": "478i", "that_mode_mostly_changes": ["O8–H20", "O7–H20"], "free_energy_at_25_C_kJ_per_mol": {"ωB97M-V": 63.8, "PBE0-D3(BJ)": 60.6, "r²SCAN-D4": 53.3, "LC-ωPBE-D3(BJ)": 59.4, "CCSD(T)": 84.0, "ωB97M-V in C-PCM": 73.5}, "energy_without_thermal_terms_by_ωB97M-V_kJ_per_mol": 18.2, "note": "By ωB97M-V, with the thermal terms, it lies under a neighbouring minimum, and so is no barrier from that side.", "centre": "Si2", "centre's_charge": 0.73, "centre's_neighbours": [{"atoms": "Si2–H5", "group": "H, which leaves", "length_ang": 1.484, "bond_order": 0.9, "charge": -0.17}, {"atoms": "Si2–F1", "group": "F", "length_ang": 1.902, "bond_order": 0.33, "charge": -0.67, "hydrogen_bonds_accepted": 1, "angle_from_the_leaving_atom": 85}, {"atoms": "Si2–Si3", "group": "SiH₃", "length_ang": 2.358, "bond_order": 0.95, "charge": 0.32, "angle_from_the_leaving_atom": 123}, {"atoms": "Si2–Si4", "group": "SiH₃", "length_ang": 2.349, "bond_order": 0.96, "charge": 0.35, "angle_from_the_leaving_atom": 119}, {"atoms": "Si2–O9", "group": "OH", "length_ang": 1.823, "bond_order": 0.5, "charge": -0.89, "hydrogen_bonds_accepted": 1, "angle_from_the_leaving_atom": 87}], "other_changing_bonds": [{"atoms": "O7–H20", "length_ang": 1.168, "bond_order": 0.46}, {"atoms": "O8–H20", "length_ang": 1.256, "bond_order": 0.38}, {"atoms": "O8–H21", "length_ang": 1.028, "bond_order": 0.65}, {"atoms": "O9–H21", "length_ang": 1.55, "bond_order": 0.19}]}, {"point": "intermediate 1", "what": "an adduct", "molecules": "Si₃H₈OF⁻ + H₃O⁺ + 2 H₂O", "free_energy_at_25_C_kJ_per_mol": {"ωB97M-V": 68.5, "PBE0-D3(BJ)": 63.0, "r²SCAN-D4": 57.0, "LC-ωPBE-D3(BJ)": 65.0, "CCSD(T)": 85.9, "ωB97M-V in C-PCM": 78.6}, "energy_without_thermal_terms_by_ωB97M-V_kJ_per_mol": 19.1, "centre": "Si2", "centre's_charge": 0.77, "centre's_neighbours": [{"atoms": "Si2–H5", "group": "H, which leaves", "length_ang": 1.488, "bond_order": 0.9, "charge": -0.18}, {"atoms": "Si2–F1", "group": "F", "length_ang": 1.78, "bond_order": 0.41, "charge": -0.69, "hydrogen_bonds_accepted": 0, "angle_from_the_leaving_atom": 90}, {"atoms": "Si2–Si3", "group": "SiH₃", "length_ang": 2.355, "bond_order": 0.95, "charge": 0.33, "angle_from_the_leaving_atom": 120}, {"atoms": "Si2–Si4", "group": "SiH₃", "length_ang": 2.355, "bond_order": 0.95, "charge": 0.33, "angle_from_the_leaving_atom": 120}, {"atoms": "Si2–O7", "group": "OH", "length_ang": 1.912, "bond_order": 0.42, "charge": -0.85, "hydrogen_bonds_accepted": 2, "angle_from_the_leaving_atom": 85}]}, {"point": "saddle 2", "what": "Between the two ends of its descents, Si2–H5 breaks and H19 moves from O6 to H5.", "unstable_mode_per_cm": "919i", "that_mode_mostly_changes": ["H5–H19", "O6–H19"], "free_energy_at_25_C_kJ_per_mol": {"ωB97M-V": 75.8, "PBE0-D3(BJ)": 64.2, "r²SCAN-D4": 53.8, "LC-ωPBE-D3(BJ)": 73.9, "CCSD(T)": 89.3, "ωB97M-V in C-PCM": 82.2}, "energy_without_thermal_terms_by_ωB97M-V_kJ_per_mol": 39.6, "centre": "Si2", "centre's_charge": 1.0, "centre's_neighbours": [{"atoms": "Si2–H5", "group": "H, which leaves", "length_ang": 1.829, "bond_order": 0.35, "charge": -0.3}, {"atoms": "Si2–F1", "group": "F", "length_ang": 1.709, "bond_order": 0.48, "charge": -0.65, "hydrogen_bonds_accepted": 0, "angle_from_the_leaving_atom": 178}, {"atoms": "Si2–Si3", "group": "SiH₃", "length_ang": 2.344, "bond_order": 0.93, "charge": 0.33, "angle_from_the_leaving_atom": 82}, {"atoms": "Si2–Si4", "group": "SiH₃", "length_ang": 2.342, "bond_order": 0.93, "charge": 0.34, "angle_from_the_leaving_atom": 78}, {"atoms": "Si2–O8", "group": "OH", "length_ang": 1.697, "bond_order": 0.68, "charge": -0.87, "hydrogen_bonds_accepted": 1, "angle_from_the_leaving_atom": 86}], "other_changing_bonds": [{"atoms": "H5–H19", "length_ang": 1.053, "bond_order": 0.35}, {"atoms": "O6–H19", "length_ang": 1.181, "bond_order": 0.46}]}, {"point": "the products' complex", "molecules": "Si₃H₇OF + H₂ + 3 H₂O", "free_energy_at_25_C_kJ_per_mol": {"ωB97M-V": -63.1, "PBE0-D3(BJ)": -57.6, "r²SCAN-D4": -68.6, "LC-ωPBE-D3(BJ)": -60.8, "CCSD(T)": -61.0, "ωB97M-V in C-PCM": -65.2}, "energy_without_thermal_terms_by_ωB97M-V_kJ_per_mol": -78.8, "centre": "Si2", "centre's_charge": 1.12, "centre's_neighbours": [{"atoms": "Si2–H5", "group": "H₂, which leaves", "length_ang": 4.011, "bond_order": 0, "charge": 0.01}, {"atoms": "Si2–F1", "group": "F", "length_ang": 1.644, "bond_order": 0.59, "charge": -0.6, "hydrogen_bonds_accepted": 0}, {"atoms": "Si2–Si3", "group": "SiH₃", "length_ang": 2.353, "bond_order": 0.94, "charge": 0.34}, {"atoms": "Si2–Si4", "group": "SiH₃", "length_ang": 2.359, "bond_order": 0.93, "charge": 0.33}, {"atoms": "Si2–O9", "group": "OH", "length_ang": 1.64, "bond_order": 0.8, "charge": -0.9, "hydrogen_bonds_accepted": 1}], "imaginary_modes_counted_as_real_per_cm": ["67i"]}], "barrier": {"at_25_C_kJ_per_mol": {"ωB97M-V": 75.8, "PBE0-D3(BJ)": 64.2, "r²SCAN-D4": 57.0, "LC-ωPBE-D3(BJ)": 73.9, "CCSD(T)": 89.3, "ωB97M-V in C-PCM": 82.2}, "range_over_the_methods_kJ_per_mol": 32.3, "that_range_as_percent_of_ωB97M-V's_barrier": 43, "by_ωB97M-V_it_runs": "from the separate reactants to saddle 2", "its_parts_by_ωB97M-V_kJ_per_mol": {"energy_in_a_vacuum": 61.8, "the_continuum": -22.2, "zero_point_energy": -6.6, "thermal_enthalpy": -0.7, "minus_T_times_entropy": 43.4}, "the_same_rise_by_the_structures'_B3LYP-D4_kJ_per_mol": 81.9}, "rates": [{"celsius": 25, "barrier_by_ωB97M-V_kJ_per_mol": 75.8, "log10_of_the_rate_per_second_in_pure_water": {"ωB97M-V": -0.5, "PBE0-D3(BJ)": 1.5, "r²SCAN-D4": 2.8, "LC-ωPBE-D3(BJ)": -0.2, "CCSD(T)": -2.9, "ωB97M-V in C-PCM": -1.6}}, {"celsius": 80, "barrier_by_ωB97M-V_kJ_per_mol": 84.3, "log10_of_the_rate_per_second_in_pure_water": {"ωB97M-V": 0.4, "PBE0-D3(BJ)": 2.1, "r²SCAN-D4": 3.0, "LC-ωPBE-D3(BJ)": 0.7, "CCSD(T)": -1.6, "ωB97M-V in C-PCM": -0.6}}, {"celsius": 160, "barrier_by_ωB97M-V_kJ_per_mol": 96.9, "log10_of_the_rate_per_second_in_pure_water": {"ωB97M-V": 1.3, "PBE0-D3(BJ)": 2.5, "r²SCAN-D4": 3.3, "LC-ωPBE-D3(BJ)": 1.5, "CCSD(T)": -0.4, "ωB97M-V in C-PCM": 0.5}}], "net_reaction": {"about": "That bond's reaction with the neutral reagent, between separate molecules in the continuum with no explicit water, each at 1 mol/L but for water, which is pure. Against eight measured equilibria, ωB97M-V's net reactions are 28 kJ/mol (109%) too favourable for the four in which HF replaces a borate's OH, and 6 (47%) off on average for the rest.", "smiles": "F[SiH]([SiH3])[SiH3] + O >> O[Si](F)([SiH3])[SiH3] + [H][H]", "free_energy_at_25_C_kJ_per_mol": {"ωB97M-V": -75.1, "PBE0-D3(BJ)": -67.2, "r²SCAN-D4": -79.7, "LC-ωPBE-D3(BJ)": -70.8, "CCSD(T)": -73.1, "ωB97M-V in C-PCM": -82.6}, "energy_without_thermal_terms_by_ωB97M-V_kJ_per_mol": -63.4}, "other_saddles_or_held_points": {"about": "These are the structures' own B3LYP-D4 energies, with no thermal terms, above the reactants' complex. None is on the paths above.", "list": [{"between": ["the products' complex", "an adduct"], "is_a_saddle": true, "energy_kJ_per_mol": 78.8, "changing_bonds_ang": ["Si–H 1.74", "H–H 1.07", "O–H 1.03", "O–H 1.16", "O–H 1.53"]}]}, "starts_in_the_search": 9987, "series": ["Si–H, with F or SiH₃ on the centre, in which what changes is the number of SiH₃ groups on the centre", "MF–H with two M′H₃ groups, in which what changes is the elements M and M′", "Si(SiH₃)₂F–H with each etchant"], "structures_ang": {"the separate cluster": ["F -0.343 1.756 -1.430", "Si 0.253 0.349 -0.811", "Si -1.535 -1.158 -0.560", "Si 1.355 0.847 1.206", "H 1.220 -0.153 -1.822", "H -0.989 -2.445 -0.057", "H -2.519 -0.628 0.420", "H -2.216 -1.387 -1.861", "H 1.949 -0.410 1.734", "H 0.391 1.387 2.200", "H 2.435 1.843 0.982"], "the reactants' complex": ["F 2.422 2.224 -0.979", "Si 1.039 1.327 -0.724", "Si -0.477 2.837 0.249", "Si 0.427 0.524 -2.847", "H 1.520 0.272 0.198", "O 0.839 -2.588 2.192", "O -1.039 -0.213 -0.152", "O -0.106 -2.729 -0.376", "O -0.816 -0.430 2.601", "H -0.635 2.577 1.705", "H -1.810 2.730 -0.397", "H 0.012 4.233 0.080", "H 0.565 -0.954 -2.921", "H -0.983 0.884 -3.151", "H 1.294 1.122 -3.900", "H 0.299 -2.776 0.527", "H 0.555 -3.315 2.767", "H -0.761 -1.155 -0.316", "H -0.976 -0.266 1.641", "H -1.907 -0.110 -0.571", "H 0.640 -2.747 -0.994", "H -0.373 0.372 2.919", "H 0.272 -1.818 2.448"], "saddle 1": ["F 1.087 1.613 -0.906", "Si 0.288 0.796 0.614", "Si 1.710 -1.021 0.129", "Si 1.201 2.519 1.924", "H -0.993 1.040 -0.096", "O -0.309 0.409 -2.834", "O -1.950 -1.347 -1.839", "O -2.004 -1.800 0.540", "O -0.684 -0.057 1.900", "H 3.127 -0.579 -0.018", "H 1.694 -2.075 1.186", "H 1.344 -1.696 -1.149", "H 0.559 3.831 1.621", "H 1.045 2.289 3.390", "H 2.659 2.687 1.660", "H 0.255 0.899 -2.184", "H 0.313 -0.024 -3.440", "H -1.280 -0.653 -2.172", "H -2.834 -1.036 -2.101", "H -1.943 -1.533 -0.686", "H -1.494 -1.138 1.139", "H -0.177 -0.449 2.627", "H -1.614 -2.676 0.697"], "intermediate 1": ["F 2.613 1.854 -0.606", "Si 1.036 1.038 -0.471", "Si -0.021 2.967 0.371", "Si 0.942 0.569 -2.777", "H 1.628 0.044 0.466", "O -0.558 -2.861 2.002", "O -0.587 0.057 -0.221", "O -0.330 -2.553 -0.458", "O -1.182 -0.468 2.290", "H -0.219 2.865 1.848", "H -1.384 3.131 -0.216", "H 0.716 4.240 0.125", "H 1.259 -0.866 -3.043", "H -0.433 0.792 -3.313", "H 1.873 1.375 -3.618", "H -0.433 -2.839 0.945", "H -0.835 -1.859 2.234", "H -0.419 -1.548 -0.461", "H -0.580 0.033 2.861", "H -1.354 0.394 -0.709", "H 0.556 -2.745 -0.803", "H -0.978 -0.177 1.345", "H -1.310 -3.443 2.210"], "saddle 2": ["F 0.101 -3.023 -1.225", "Si 0.483 -1.500 -0.551", "Si -0.886 -0.125 -1.866", "Si 2.801 -1.475 -0.886", "H 0.952 0.109 0.181", "O 0.036 1.559 1.612", "O -1.207 3.382 0.140", "O -0.087 -1.895 0.998", "O -1.592 -0.255 2.568", "H -1.920 0.532 -1.017", "H -0.052 0.955 -2.464", "H -1.599 -0.819 -2.977", "H 3.155 -0.235 -1.631", "H 3.504 -1.426 0.427", "H 3.358 -2.633 -1.645", "H -0.673 0.983 2.044", "H -0.439 2.247 1.052", "H -1.852 2.940 -0.437", "H 0.533 0.804 0.852", "H -0.589 3.816 -0.471", "H -0.391 -2.814 1.067", "H -1.136 -0.928 2.003", "H -2.498 -0.201 2.225"], "the products' complex": ["F 0.316 1.474 -2.951", "Si 0.689 0.844 -1.478", "Si 1.773 2.553 -0.279", "Si 1.927 -1.117 -1.910", "H 1.096 -0.954 2.084", "O -1.569 1.156 1.846", "O -1.842 -1.847 -0.574", "O -2.584 -1.406 2.013", "O -0.722 0.515 -0.710", "H 2.191 2.031 1.048", "H 2.977 3.016 -1.017", "H 0.851 3.703 -0.081", "H 2.457 -1.667 -0.637", "H 3.065 -0.808 -2.814", "H 1.058 -2.138 -2.554", "H -2.108 -1.811 0.382", "H -2.241 -0.479 2.057", "H -1.254 1.053 0.919", "H -1.195 -2.566 -0.636", "H 0.572 -1.087 1.549", "H -2.074 -1.896 2.676", "H -2.256 1.839 1.804", "H -1.130 -0.408 -0.734"]}, "run_times": ["search by a learned potential (OrbMol-v2) plus a model of solvation, 4 runs (11 to 23 atoms): 21 to 1,116 s each on 16 vCPUs (AMD EPYC, Intel Xeon).", "convergence of saddles, with the descents to their ends, by B3LYP-D4 in C-PCM water, in PySCF, 5 runs (23 atoms): 125 to 826 s each on 8 vCPUs (AMD EPYC).", "relaxation of the lowest candidates by B3LYP-D4 in C-PCM water, in PySCF, 4 runs (23 atoms): 220 to 365 s each on 8 vCPUs (AMD EPYC, Intel Xeon).", "vibrations by B3LYP-D4 in C-PCM water, in PySCF, 5 runs (23 atoms): 274 to 500 s each on 16 vCPUs (AMD EPYC).", "relaxation of the lowest candidates by B3LYP-D4 in C-PCM water, in PySCF, 5 runs (2 to 12 atoms): 12 to 141 s each on 4 vCPUs (AMD EPYC).", "vibrations by B3LYP-D4 in C-PCM water, in PySCF, 5 runs (2 to 12 atoms): 4 to 235 s each on 4 vCPUs (AMD EPYC, Intel Xeon).", "search by a learned potential (OrbMol-v2) plus a model of solvation, 2 runs (2 to 3 atoms): 10 to 13 s each on 4 vCPUs (AMD EPYC).", "def2-TZVPD single points in PySCF, in four functionals in SMD water, and in ωB97M-V also in C-PCM and a vacuum, 10 runs (2 to 23 atoms): 5 to 551 s each on 4 vCPUs (AMD EPYC, Intel Xeon)."]}